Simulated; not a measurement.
{"formula": "Sc2Ni3Pd3", "space_group": "Pmmm", "property": "magnetocrystalline anisotropy and orbital moments", "method": {"name": "r²SCAN with spin–orbit coupling, in the projected form, by second variation, summed by tetrahedra", "program": "dft", "known_error": "On 20 ferromagnetic metals in our tests, given their measured structures and orders, it had the measured easy direction for 16 and the anisotropy constant within a factor of two for 10, but another order can reverse its sign. r²SCAN has no unique form for spins that can tilt. On 60 random magnets with small cells, in the DFT code but with smearing, older PAW data and coarser k-meshes, the spin–orbit part in its multicollinear form, which we trust less, differed from the projected form's by a median of 21%, and had the other sign for 6. In the projected form, second variation came within 10% of self-consistent runs for 56 of the 58 of those that had both."}, "notes": ["The anisotropy is for 0 K, and includes the dipolar energy. We haven't tested the orbital moments against measurements.", "An element's sites are numbered as they come in the structure."], "caution": "The crystal's structure or ground state is in some doubt; see the notes after the results.", "structure": {"cell": {"a": 3.863, "b": 3.869, "c": 7.553}, "sites": [["Sc", "2q", 0, 0, 0.2453], ["Ni", "1e", 0, 0.5, 0], ["Ni", "2t", 0.5, 0.5, 0.2415], ["Pd", "1b", 0.5, 0, 0], ["Pd", "1d", 0.5, 0, 0.5], ["Pd", "1g", 0, 0.5, 0.5]], "relaxed_in": "r²SCAN", "starting_structure": "a calculated one from the Alexandria database"}, "values": {"anisotropy_constant_MJ_per_m3": 0.058, "anisotropy_energy_meV_per_magnetic_atom": 0.014, "easy_axis": "a", "hard_axis": "b", "direction_is_clear_of_the_k_point_error": true, "spin_magnetisation_T": 0.1, "orbital_moments_μB": {"spins along a": {"Ni1": 0.026, "Ni2": 0.037, "Pd1": 0.006, "Pd2": 0.007, "Pd3": 0.005}, "spins along c": {"Ni1": 0.027, "Ni2": 0.029, "Pd1": 0.005, "Pd2": 0.007, "Pd3": 0.005}}}, "ground_state": {"method": "r²SCAN", "program": "dft", "energy_above_hull_meV_per_atom": 53, "magnetic_order": "ferromagnetic"}, "notes_on_the_results": {"notes": ["Spin–orbit coupling is added to the collinear state by second variation. In r²SCAN the spin moments within atomic spheres are Sc −0.07, Ni1 0.37, Ni2 0.43, Pd1 0.06, Pd2 0.06, Pd3 0.05 μB.", "The easiest direction is a. Spins along c cost 0.0136 meV per magnetic atom more, and along b, the hardest, 0.0198. The barrier between the first two is K = 0.058 MJ/m³, to within about 0.014 from the k-points and how they are summed.", "In meV per magnetic atom, the energy along c less that along a is made of +0.0074 from spin–orbit coupling in second variation with smearing, +0.0064 from removing the smearing and −0.0002 from the dipolar fields between the atoms (without a sample's shape). Half the change in each element's spin–orbit energy is Sc −0.0001, Ni +0.0077, Pd −0.0005. That splits what two elements cause together equally between them, and would add up to the first part if second order were exact. The shares leave out what removing the smearing adds, so they are at best a rough guide to which element causes the anisotropy.", "Orbital moments are means over a site's atoms, projected on orthogonalised (Löwdin) atomic orbitals, in second variation, and positive where parallel to the atom's spin.", "The anisotropy field 2|K|/M would be 1.39 T and the hardness 2.58, but no field, magnetic hardness or energy product is given as a value where μ₀M is under 0.2 T.", "The dipolar part is summed over the spin density of the run without spin–orbit coupling. It leaves out each atom's field on itself, taking an atom to be all the points that lie nearest to it.", "In its projected form, r²SCAN sees the spin density only along the direction that is being tested, so a tilt of the spins away from that direction has no exchange field.", "The finest k-mesh has 3,920 points. The directions' energies are summed on it by tetrahedra, which have no smearing but converge more slowly with the k-mesh. The density, the spin and orbital moments and the elements' shares have a Gaussian smearing of 0.1 eV. The PAW data and the cutoff, of 528 eV, are the defaults of the DFT code.", "The remaining notes are on the crystal's structure and ground state.", "DFT often gives a metal weak moments that the real one lacks, so this one's may not be real."]}, "run_times": {"this_property": ["r²SCAN single point (8 atoms, 490 k-points, spin-polarised): 35 s on 4 vCPUs (Intel Xeon).", "NumPy and SciPy, dipolar sum over the spin density: 4 s on 4 vCPUs (Intel Xeon).", "r²SCAN single point with force-theorem magnetic anisotropy, continued from the converged state (8 atoms, 490 k-points, 3,920-point k-mesh for the non-self-consistent bands, spin-polarised): 4.5 min on 4 vCPUs (Intel Xeon).", "Together these used 21 vCPU-minutes."]}}